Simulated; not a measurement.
{"formula": "MnSO4", "space_group": "Cmcm", "property": "relaxed structure and ground state", "method": {"name": "MS2", "program": "VASP 6.6.1", "in_general": "The crystal is relaxed with density functional theory in VASP, a plane-wave PAW code, using MS2, a meta-GGA functional, with spin. DFT starts from a learned potential's guess (PET-MAD or PET-OMat) where that lies near the starting structure, and from the starting structure too where the guess goes far. A few collinear magnetic orders are tried wherever a moment survives, and the relaxation keeps the starting symmetry unless such an order lowers it. All this is at 0 K, for perfectly ordered crystals, without zero-point energy, spin–orbit coupling, a Hubbard U or long-range dispersion forces. VASP gives the energies, forces and stresses, and our own optimiser moves the atoms and the cell, with the stress corrected for the finite cutoff. In our tests, runs on one structure settled in states up to 0.17 eV per atom apart, and volumes were up to 8% too small."}, "values": {"volume_Å3_per_atom": 12.07, "density_g_per_cm3": 3.46, "formation_energy_eV_per_atom": -1.525, "band_gap_eV": 3.34, "least_direct_gap_eV": 3.4, "magnetic_order": "antiferromagnetic", "net_spin_moment_μB_per_formula_unit": 0.0, "largest_atomic_spin_moment_μB": 4.17}, "structure": {"cell": {"a": 5.269, "b": 8.073, "c": 6.81}, "sites": [["Mn", "4a", 0, 0, 0], ["S", "4c", 0, 0.3519, 0.25], ["O", "8f", 0, 0.2527, 0.0705], ["O", "8g", 0.2311, 0.4606, 0.25]], "relaxed_in": "MS2", "starting_structure": "a measured one from the Crystallography Open Database", "before_relaxation": {"space_group": "Cmcm", "cell": {"a": 5.267, "b": 8.046, "c": 6.848}, "sites": [["Mn", "4a", 0, 0, 0], ["S", "4c", 0, 0.35, 0.25], ["O", "8f", 0, 0.25, 0.058], ["O", "8g", 0.25, 0.469, 0.25]]}}, "measured": ["Measured at an unlisted temperature: a = 5.267 Å, b = 8.046 Å and c = 6.848 Å (Neues Jahrbuch für Mineralogie. Monatshefte, page 210, 1958; COD 1538523). The relaxed volume is 0.2% smaller. In the measured cell, the relaxed fractional coordinates put every atom within 0.12 Å of its measured place. One S atom's 4 nearest O in the measured crystal lie at a mean of 1.58 Å, and in the relaxed one the same atoms lie at a mean of 1.48 Å. Either the calculation or the measurement may be at fault, since published coordinates are often much less sure than the cell."], "notes_on_the_results": {"notes": ["Relaxed MnSO₄: space group Cmcm, 12 atoms in the primitive cell, 12.07 Å³ per atom, 3.46 g/cm³", "Neighbours: Mn has 6 O (2 at 2.10 and 4 at 2.24 Å) [MnO₆ octahedron, angles 79 to 101°]. S has 4 O (2 at 1.46 and 2 at 1.50 Å). O1 has 1 S at 1.46 Å and 1 Mn at 2.10 Å (S–O–Mn 136°). O2 has 1 S at 1.50 Å and 2 Mn at 2.24 Å. The shortest Mn–Mn distance is 3.40 Å.", "Formation energy: −1.525 eV per atom, from antiferromagnetic distorted δ-Mn (space group I4/mmm, not its usual form), orthorhombic S₈ (space group Fddd) and O₂ molecules.", "Magnetism: antiferromagnetic, with no net moment. Spins are opposed in all of the Mn–Mn pairs at 3.40 Å and in none at 4.82 Å. The spins form alternating (001) layers, 3.4 Å apart. The moments within atomic spheres, whose radii are about 0.4 of each atom's shortest bond and so grow with it, are Mn ±4.17 μB.", "This is the lowest state found from nine collinear starts. On the structure relaxed from parallel spins, rougher runs with fewer k-points give the states these energies in meV per Mn, by the share of Mn–Mn pairs that are opposed: all at 3.41 Å and half at 4.82 Å, −12.1; this order (all at 3.41 Å and none at 4.82 Å), −11.5; half at 3.41 Å and half at 4.82 Å, −9.9; none at 3.41 Å and half at 4.82 Å, −8.2; parallel, 0. With each relaxed and with the full k-points, this state lies 11.7 meV per Mn below parallel spins. The order that is lowest in the list ends 1.1 meV per Mn above this one. In the rougher runs, another order has nearly this one's energy, and a gap in MS2 that is about 0.7 eV narrower. The list leaves out further states, from −8.0 up.", "Band gap (MS2): 3.34 eV, indirect, from the zone-boundary point k = (0.5, 0.5, 0.5) to the zone-boundary point k = (0, 1, 0.5). The least direct gap is 3.40 eV, at the zone-boundary point k = (0, 1, 0.5). Here k is in the reciprocal axes of the conventional cell."]}, "run_times": {"this_calculation": ["VASP, MS2 single point, 10 runs (spin-polarised, light settings): from 3.8 min (12 atoms, 32 k-points) to 22 min (24 atoms, 16 k-points) on 4 vCPUs, summing to 1.9 h.", "VASP, MS2 single point, 4 runs (spin-polarised): from 3.9 min (12 atoms, 180 k-points) to 13 min (24 atoms, 90 k-points) on 16 vCPUs, summing to 30 min.", "The learned potential PET-OMat, finite-difference Hessian to precondition DFT's relaxation, 3 runs: from 8 s to 13 s (both of those: 12 atoms) on 4 vCPUs (Intel Xeon), summing to 31 s.", "VASP, MS2 relaxation, 2 runs (12 atoms, spin-polarised, 3 steps): 8.4 min (45 k-points) and 13 min (180 k-points) on 16 vCPUs.", "VASP, MS2 relaxation (24 atoms, 90 k-points, spin-polarised, 3 steps): 17 min on 32 vCPUs (Intel Xeon).", "VASP, MS2 single point with band energies (12 atoms, 180 k-points, bands at 233 k-points, spin-polarised): 14 min on 16 vCPUs (Intel Xeon).", "Together these used 33 vCPU-hours."]}}